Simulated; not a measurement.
{"formula": "C10H18P2Pb", "space_group": "C2/c", "property": "refractive index and optical absorption", "method": {"name": "r²SCAN+rVV10 by independent particles, moved to HSE06's gap, without excitons, local fields, phonons or spin–orbit coupling", "program": "dft", "known_error": "In our tests on three crystals of molecules or rare-gas atoms the refractive index was 6 to 9% too high, partly because their relaxed cells are denser than the measured ones."}, "notes": ["Local fields, which are strong in a molecule or a molecular ion, would lower the index most along its bonds, and can halve the birefringence. If p, d or f levels of Pb form a band edge, spin–orbit coupling mixes them, which can brighten a weak or forbidden transition, though not one that parity forbids, and can shrink the spread between polarisations.", "The onsets rest on HSE06's gap, which is too narrow in such crystals, and leave out excitons, which lower a real edge and so take back much of that error, or reverse it. In our two tests, that gap lay 0.3 and 0.4 eV above the measured edge of absorption.", "Coordinates of k are in the reciprocal axes of the conventional cell.", "The remaining notes are on the crystal's structure and ground state.", "In a crystal of molecules, the gap in r²SCAN+rVV10 was typically 35 to 45% narrower than by G₀W₀ in our tests.", "With spin–orbit coupling a gap in r²SCAN+rVV10 is usually too narrow, so it needn't be nearer the real one than the gap without."], "caution": "Some of these results are doubtful; see the notes after them.", "structure": {"cell": {"a": 19.523, "b": 5.924, "c": 10.453, "beta": 95.58}, "sites": [["Pb", "4e", 0, 0.1006, 0.25], ["C", "8f", 0.0581, 0.2816, 0.7948], ["C", "8f", 0.1321, 0.3001, 0.8502], ["C", "8f", 0.1418, 0.1881, 0.9827], ["C", "8f", 0.1518, 0.4493, 0.3661], ["C", "8f", 0.1798, 0.1902, 0.7602], ["P", "8f", 0.0209, 0.2983, 0.6306], ["H", "8f", 0.1084, 0.2673, 0.048], ["H", "8f", 0.1182, 0.3654, 0.4291], ["H", "8f", 0.1292, 0.0086, 0.977], ["H", "8f", 0.1469, 0.3644, 0.2728], ["H", "8f", 0.1693, 0.0098, 0.7494], ["H", "8f", 0.1733, 0.2676, 0.6647], ["H", "8f", 0.195, 0.206, 0.0247], ["H", "8f", 0.2051, 0.4311, 0.4081], ["H", "8f", 0.2336, 0.2111, 0.7979]], "relaxed_in": "r²SCAN+rVV10", "starting_structure": "a measured one from the Crystallography Open Database"}, "values": {"refractive_index_at_long_wavelengths": 2.02, "electronic_permittivity": 4.08, "refractive_index_at_589_nm": 2.15, "refractive_index_at_589_nm_by_polarisation": {"nearly perpendicular to the bc plane": 1.95, "at 8° from c": 2.14, "along b": 2.34}, "birefringence_at_long_wavelengths": 0.263, "birefringence_at_589_nm": 0.392, "abbe_number": null, "onset_of_direct_absorption_at_1_per_μm_eV": 3.15, "onset_above_band_gap_eV": 0.58, "onset_of_direct_absorption_at_10_per_μm_eV": 3.35, "direct_absorption_at_589_nm_per_μm": 0, "efficiency_of_an_ideal_solar_cell_0.5_μm_thick_by_direct_absorption_percent": 4.2}, "ground_state": {"method": "r²SCAN+rVV10", "program": "dft", "energy_above_hull_meV_per_atom": 129, "magnetic_order": "none"}, "notes_on_the_results": {"notes": ["Every transition is moved up by 0.42 eV, which makes the least direct gap 2.57 eV, as in HSE06. That is also its band gap.", "The transition across r²SCAN+rVV10's least direct gap, at the zone-boundary point k = (1, 0, 0), is forbidden or nearly so: its Kane energy 2|p|²/m is under 0.01 eV. The first transition at that point whose mean Kane energy is 1 eV or more lies 0.78 eV higher.", "Direct absorption that is under 1 per μm, but can still matter in a thick piece, begins at the least direct gap of 2.57 eV.", "Some polarisation reaches 1 per μm at 2.83 eV, and at 3.48 eV all of them do, a spread of 0.65 eV. The first polarisation lies along b and the last at 26° from a, 90° apart. In between, the strongest absorption falls back to 1.1 per μm, at 3.08 eV.", "Up to 10 eV, the mean ε₂, smoothed by 0.1 eV, has peaks of 6.0 at 3.6 eV, 2.9 at 5.0 eV and 3.4 at 6.3 eV.", "The mean index rises by 0.1324 from 656 to 486 nm, for an Abbe number of 8.7, which doesn't count, since the crystal absorbs at or near those wavelengths.", "Sunlight (AM1.5G) offers 5.4 mA/cm² above the band gap of 2.57 eV, of which a film 500 nm thick on a mirror, with no reflection at its front, absorbs 2.0. With only the radiative loss of a perfect absorber with that gap, a film's efficiency would be 4.2%.", "Spin–orbit coupling, which is left out, narrows the least direct gap by 0.15 eV, and may move the onsets by as much.", "The remaining notes are on the crystal's structure and ground state.", "Its volume ends 5% smaller than in the measured structure from which it began. The calculation leaves out thermal and zero-point expansion."]}, "run_times": {"this_property": ["HSE06 single point with band energies (62 atoms, 16 k-points, bands at 3 k-points): 48 s on 32 vCPUs (Intel Xeon).", "r²SCAN+rVV10 single point with independent-particle optics (62 atoms, 30 k-points, 229 bands, k·p interpolation between the k-points): 60 s on 16 vCPUs (Intel Xeon).", "r²SCAN+rVV10 single point with independent-particle optics (62 atoms, 30 k-points, 1 k-point for the optics, 80 empty bands): 32 s on 16 vCPUs (Intel Xeon).", "Together these used 50 vCPU-minutes."]}}